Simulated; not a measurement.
{"formula": "CoPt2", "space_group": "I4/mmm", "property": "magnetocrystalline anisotropy and orbital moments", "method": {"name": "r²SCAN with spin–orbit coupling, in the projected form, by second variation, summed by tetrahedra", "program": "dft", "known_error": "On 20 ferromagnetic metals in our tests, given their measured structures and orders, it had the measured easy direction for 16 and the anisotropy constant within a factor of two for 10, but another order can reverse its sign. r²SCAN has no unique form for spins that can tilt. On 60 random magnets with small cells, in the DFT code but with smearing, older PAW data and coarser k-meshes, the spin–orbit part in its multicollinear form, which we trust less, differed from the projected form's by a median of 21%, and had the other sign for 6. In the projected form, second variation came within 10% of self-consistent runs for 56 of the 58 of those that had both."}, "notes": ["With so heavy an element, second variation can be a third off a self-consistent result.", "The anisotropy is for 0 K, and includes the dipolar energy. We haven't tested the orbital moments against measurements.", "The remaining notes are on the crystal's structure and ground state.", "r²SCAN can give a metal moments that are too large, or that the real one lacks, and can choose the wrong order."], "caution": "The crystal's structure or ground state is in some doubt; see the notes after the results.", "values": {"anisotropy_constant_MJ_per_m3": -1.58, "anisotropy_energy_meV_per_magnetic_atom": -0.41, "easy_plane_at_right_angles_to": "[−0.09 0 1]", "direction_is_clear_of_the_k_point_error": true, "field_that_turns_it_out_of_the_plane_T": 5.2, "spin_magnetisation_T": 0.76, "orbital_moments_μB": {"spins along [−0.09 0 1]": {"Co": 0.082, "Pt": 0.068}, "spins along [1 0 0]": {"Co": 0.029, "Pt": 0.069}}}, "structure": {"cell": {"a": 2.715, "c": 11.409}, "sites": [["Co", "2a", 0, 0, 0], ["Pt", "4e", 0, 0, 0.3427]], "relaxed_in": "r²SCAN", "starting_structure": "a calculated one from the Alexandria database"}, "ground_state": {"method": "r²SCAN", "program": "dft", "energy_above_hull_meV_per_atom": 0, "magnetic_order": "ferromagnetic"}, "notes_on_the_results": {"notes": ["Spin–orbit coupling is added to the collinear state by second variation. In r²SCAN the spin moments within atomic spheres are Co 2.27, Pt 0.31 μB. The magnetic atoms are taken to be those of Co.", "The spins lie in the plane at right angles to [−0.09 0 1]. Along [−0.09 0 1] they cost 0.41 meV per magnetic atom more, so K = −1.58 MJ/m³, to within about 0.32 from the k-points and how they are summed.", "In meV per magnetic atom, the energy along [1 0 0] less that along [−0.09 0 1] is made of −0.358 from spin–orbit coupling in second variation with smearing, −0.020 from removing the smearing and −0.036 from the dipolar fields between the atoms (without a sample's shape). Half the change in each element's spin–orbit energy is Co +0.430, Pt −0.523. That splits what two elements cause together equally between them, and would add up to the first part if second order were exact. Here the shares add up to −0.093, which is far from it, so they are at best a rough guide to which element causes the anisotropy.", "Orbital moments are means over a site's atoms, projected on orthogonalised (Löwdin) atomic orbitals, in second variation, and positive where parallel to the atom's spin.", "It counts as an easy plane, so no magnetic hardness is given.", "The dipolar part is summed over the spin density of the run without spin–orbit coupling. It leaves out each atom's field on itself, taking an atom to be all the points that lie nearest to it.", "In its projected form, r²SCAN sees the spin density only along the direction that is being tested, so a tilt of the spins away from that direction has no exchange field.", "By the DFT code's own check, second variation's spin–orbit part may be off even in sign, through terms of higher order in the coupling or too coarse a k-mesh.", "The finest k-mesh has 14,175 points. The directions' energies are summed on it by tetrahedra, which have no smearing but converge more slowly with the k-mesh. The density, the spin and orbital moments and the elements' shares have a Gaussian smearing of 0.1 eV. The PAW data and the cutoff, of 627 eV, are the defaults of the DFT code.", "The remaining notes are on the crystal's structure and ground state.", "The crystal's relaxation moved far from the starting structure.", "The crystal's relaxation began in space group C2/m with 6 atoms in the primitive cell, and ended within 0.03 Å of the higher symmetry of space group I4/mmm."]}, "run_times": {"this_property": ["r²SCAN single point (6 atoms, 525 k-points, spin-polarised): 46 s on 4 vCPUs (Intel Xeon).", "NumPy and SciPy, dipolar sum over the spin density: 3 s on 4 vCPUs (Intel Xeon).", "r²SCAN single point with force-theorem magnetic anisotropy, continued from the converged state, 2 runs (6 atoms, 525 k-points, spin-polarised): 7.5 min (4,200-point k-mesh for the non-self-consistent bands) and 18 min (14,175-point k-mesh for the non-self-consistent bands) on 4 vCPUs (Intel Xeon).", "Together these used 1.8 vCPU-hours."]}}